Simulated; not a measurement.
{"formula": "CuNiTe2", "space_group": "P-4m2", "property": "optical response and colour of a metal", "method": {"name": "r²SCAN+rVV10", "program": "dft", "known_error": "In our tests on 21 metals, its reflectance near 633 nm missed the measured one by 4 percentage points in the median, but by 19 to 28 in copper, TiN and AuAl₂, and in an earlier test by 38 in VN."}, "notes": ["The spectrum is that of independent particles, without local fields or spin–orbit coupling. The free electrons' damping isn't calculated, but taken as 0.1 eV. The transitions between bands are smeared by 0.1 eV, and their lifetimes, which would smooth peaks and dips, are left out.", "A reflectance is a flat surface's at normal incidence, and the colour is that of its mirror reflection in daylight. They and ε are means over polarisations. The film is free-standing and has that mean ε, and the sunlight is AM1.5G. The sphere is far smaller than the wavelength, and a value for a range is a mean over photon energy. The dip is the lowest clear local minimum from 390 to 750 nm, and its place is only rough.", "r²SCAN+rVV10 puts the filled d bands of Cu too high, so any transitions from them begin too low, in a true metal by some tenths of an eV. Local fields would change ε most for light polarised perpendicular to its layers.", "The lowest plasmon is taken as the first energy at which ε₁ rises through zero with an ε₂ under 2, or under 5 if that zero is sharp. The strongest peak of energy loss can lie far higher."], "values": {"unscreened_plasma_energy_of_free_electrons_eV": 4.95, "least_unscreened_plasma_energy_over_polarisations_eV": 4.42, "polarisation_of_plasmon_and_onset": "across c", "lowest_plasmon_eV": 3.37, "interband_onset_eV": null, "width_of_clear_window_above_plasmon_eV": 0.0, "reflectance_percent": {"450 nm": 38, "550 nm": 38, "633 nm": 63, "650 nm": 66}, "permittivity_at_633_nm": {"ε1": -6.0, "ε2": 5.5}, "dip_in_reflectance": {"wavelength_nm": 510, "reflectance_percent": 31}, "interband_ε2": {"0.5 eV": 43, "0.75 eV": 29, "1 eV": 25, "1.25 eV": 16, "1.5 eV": 11, "2 eV": 4.9, "3 eV": 5.6, "5 eV": 7.2}, "plasmonic_quality_−ε1/ε2_at_633_nm": 1.1, "colour_CIELAB": {"L*": 70, "a*": 18, "b*": 5, "C*": 19}, "sunlight_absorbed_by_an_opaque_piece_percent": 40, "daylight_through_a_10_nm_film_percent": 57, "width_of_hyperbolic_range_eV": 0.0, "absorption_of_a_small_sphere_in_water_um2_per_um3": {"400 to 700 nm": 33, "700 to 1350 nm": 7.2}, "mean_interband_ε2_from_800_to_2500_nm": 23}, "structure": {"cell": {"a": 3.773, "c": 6.035}, "sites": [["Cu", "1a", 0, 0, 0], ["Ni", "1b", 0.5, 0.5, 0], ["Te", "2g", 0, 0.5, 0.2818]], "relaxed_in": "r²SCAN+rVV10", "starting_structure": "a calculated one from the Alexandria database"}, "ground_state": {"method": "r²SCAN+rVV10", "program": "dft", "energy_above_hull_meV_per_atom": 96, "magnetic_order": "none"}, "notes_on_the_results": {"notes": ["The free electrons' plasma energy is 4.95 eV (5.2 across c and 4.4 along c). The plasmon is given for light polarised across c, where the crystal conducts best. That polarisation's ε₁ first rises through zero at 2.42 eV, but with an ε₂ of 6.1 that is too damped to count as a plasmon. The lowest zero that is sharp, or has little loss, is the plasmon at 3.37 eV. By axis, the lowest plasmons are: 3.37 eV (a zero at 2.42 eV is too damped) across c and none under 8 eV (a zero at 2.27 eV is too damped) along c.", "Up to 8 eV, the mean ε₂ of the transitions between bands has local peaks of 7.7 at 2.7 eV, 8.1 at 4.4 eV and 7.4 at 6.2 eV. For light polarised across c, the ε₂ of the transitions between bands is already over 1 at 0.3 eV, the lowest energy that is looked at, so no onset is given. It is over 1 at the plasmon, so no clear window, in which it would stay under 1, opens there.", "At 633 nm, depending on the polarisation, it reflects 66% across c and 56% along c, a contrast of 10 points.", "Between 0.5 and 5 eV, a small sphere of it in water absorbs with its most prominent peak at 3.20 eV, where its cross-section for each volume is 59 μm² per μm³ and ε is −1.7 + 3.5i for the polarisation that absorbs most. The sphere's plasmon needs ε₁ near −3.5 and a small ε₂.", "From 2.65 eV to 3.36 eV, ε₁ is negative for one polarisation and positive for another, and that is the widest of several such stretches. But to count as hyperbolic it has to be larger in size than ε₂ in both, and no such range is 0.05 eV wide. Within that stretch it comes nearest at 3.16 eV, where ε is −2.1 + 3.9i across c and 3.5 + 4.4i along c."]}, "run_times": {"this_property": ["r²SCAN+rVV10 single point with independent-particle optics (4 atoms, 640 k-points, 320-point k-mesh for the optics, 67 bands, k·p interpolation between the k-points): 36 s on 4 vCPUs (AMD EPYC)."]}}